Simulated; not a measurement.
{"film": "Rh", "face": "Rh(111)", "precursor": "Rh(acac)3", "co_reactants": ["H2"], "abbreviations": {"Hacac": "acetylacetone (enol), C5H8O2", "acac": "acetylacetonate, C5H7O2"}, "about": "A calculated cycle of thermal atomic layer deposition (ALD), in growth on one face of the film itself, so it says nothing of nucleation on another material. Its values are calculated, and use a measurement only where they say so. The precursor and the process may never have been tried, and volatility wasn't calculated. * marks an adsorbed species, (g) a gas and (s) a solid. Formulas show which atoms are joined, and no multiple bonds.", "caveat": "In rev-vdW-DF2's tests of this slab with Cl, CO and an adatom, a finer k-mesh than the energies' moved an energy of adsorption by up to 0.01 eV (0.6%), a wider cell (where the site was the same) by 0.04 eV (2.1%), and more held layers by 0.06 eV (3.0%), where the percentages are of those energies' mean size. The clean slab has no moment in rev-vdW-DF2, but r²SCAN+rVV10 has a magnetic state that is 3 meV an atom lower, which isn't used.", "series": ["Thermal ALD on Rh(111) with H2, in which the metal's precursor changes", "Thermal ALD on Rh(111) from Rh(acac)3, in which the co-reactant changes", "Thermal ALD from Rh(acac)3 and H2, in which the film or its face changes"], "conditions": "Rh(acac)3 at 10 Pa for 2 s, then H2 at 100 Pa for 10 s, each followed by 5 s in vacuum.", "method": {"slab": "The slab was cut from the crystal at rev-vdW-DF2's lattice (a = 3.811 Å), and is 6.6 Å thick, with its lowest 50% of atoms held.", "dft": "Plane-wave PAW DFT in our DFT code. Each adsorbed fragment and each step was calculated alone on a slab about 11 to 14 Å wide. Learned potentials proposed poses and paths, and rev-vdW-DF2 gave the structures and the adsorbates' harmonic vibrations. r²SCAN+rVV10, optB88-vdW and RPBE are single points on those. optB88-vdW is close kin to rev-vdW-DF2, so their agreement shows little. RPBE has no dispersion, and can leave a molecule unbound on those structures, which acts as a false barrier to its landing, so its kinetics means little for bulky precursors. r²SCAN+rVV10 would make this slab a magnet, so for states with a moment it ran without spin, and rev-vdW-DF2's change with spin was added. ", "network": "The steps were listed by rule: the loss of each ligand, the scissions of small fragments, chosen transfers of H and of ligands, and the ways to volatile products. A step outside that list may be faster. A metal complex or silane that any of our cycles doses is taken only in the pose in which it lands, even where a step makes it on the face. Some have a form that is lower by 0.2 to about 2 eV, so such a step can be far too slow. A larger ligand breaks down only by the one or two routes that a rough search with the learned potential PET-MAD found easiest, and takes H in one order. That choice matters: for one Ru precursor, adding other cycles' carbon fragments cut the growth 7 to 600 times, and the precursor's own deposition thousands of times.", "rates": "Harmonic transition-state theory, on the adsorbates' own modes less a saddle's lowest, with those under 50 cm⁻¹ raised to that, and ideal gases with their full entropy. There's no tunnelling, and equivalent paths count once. Diffusion and a molecule's landing in its adsorbed state are assumed to have no barrier. An atom joins or leaves a solid, with no barrier, as a bare adatom. On a flat face a lone one usually lies well above the solid, so the last ligand may leave more easily at a real step or island. A metal atom can also do so with one of the face's O, as at a kink, and in a further run with one halogen. Either can give etching, which may or may not be real. Where DFT's layers of a compound film's own elements, or of Al or Zn, gather into islands, atoms also pass straight between those and the solids, which can speed etching as well as growth, though a step's values are a lone adatom's. Other atoms first have to leave theirs.", "simulation": "Our own mean-field rate equations, with 15 sites a nm² and nothing fitted to measurements, ran from the clean face for up to 100 cycles. Residues can go on building up for thousands, so even a growth that isn't marked as still changing may later fall, or stop. By-products never return, one with a metal, Si or B but no C or H leaves no faster than its vapour pressure in that functional allows (where it isn't also a reactant, and the calculated solids and 100 Pa of O2 can make it up; RPBE's is often many powers of ten above the others', and can give false etching), and the face keeps its structure. In a cycle, residues stay on top and block the face, and a solid that their chemical potentials favour is only noted. The precursor was also run by itself, on the steps that all its cycles on this face share, and once more with its metal's carbides, nitrides, oxides and phosphides free to grow and one atomic layer of the film within reach. Any carbon of its own can also become graphite, with no barrier, in a third such run, and in no other. In those three its own O, and its N except on a nitride, are crowded as its other fragments are. No other solid has a surface of its own, so the model can miss the growth of an oxide that ends a real window. The cycles ended sooner only where they repeated exactly, or were very slow to integrate. Any others are marked as still changing if their deposit varied by over 5% plus 0.005 atoms a nm² in the last 30, unless they swing. A swing's mean can depend on the time steps. Bare foreign adatoms that are under 1e-20 a site name no solid, unless the face also holds islands of them, or bare carbon chains.", "crowding": "A fragment's binding weakens as in DFT's layers of it, or of one with the same two or more atoms other than H, and steeply beyond the densest, which a small cell can make too sharp for a large ligand. Any other, and NH3, is raised by the layer's spreading pressure times its van der Waals footprint, and if it's volatile by at most its binding. Any attraction in DFT's layers is left out, unless single atoms gather into islands. A gas with a calculated vapour pressure counts as volatile above 1e-4 Pa, a sharp switch that can itself start or stop the growth. Only this cycle's own layers lend their curves, so another cycle on this face may crowd the same fragment differently. A molecule that may lie on top of the layer takes almost no room, so one that evaporates slowly can pile up past a layer. A metal complex's saddle is raised as its reactants are, and any other by the mean of its two sides. There are no hydrogen bonds between unlike species, so NH3 and H2O are hindered too much. In 5678 of our rev-vdW-DF2 calculations of a fragment or a saddle in a layer of another, made after this rule was chosen, the mean rise was 0.52 eV, and 0.80 eV by this rule, whose mean error was 0.50 eV (77% of the rises' mean size). 40% of those layers were of O, CO, Cl or F, and 75% on pure metals. A full layer can jam, since a step's products need their whole size in it, which can give a false lack of growth. Growth can be very sensitive to those sizes: making one residue 7% smaller cut one cycle's a hundredfold, and giving fragments that differ only in H their own sizes, in place of one, moved some onsets by over 200 K, in several functionals alike. The model also assumes that H crowds only H, that bare metal atoms crowd only each other, that a co-reactant's own O, N, halogen, Si, B, Al or Zn species crowd only each other (but for O beside a halide or oxide precursor), and that all the rest crowd each other. In DFT's layers those groups do crowd each other. The assumption stands in for a real layer's defects and for reactions on top of it, so the groups' amounts can add up to more than a real face holds. One further run has a single group. Where a layer was calculated in two cells, and its lone fragment binds more strongly in the wider one than in the narrower, that gain is left out, as is any smaller repulsion."}, "checks_against_measurements": ["This model missed our pass mark against published processes (70% of each outcome right, and temperatures within 50 K, better than guessing their median and 75% in order). So did an earlier version, whose cases guided its changes. It ran at its own doses, on flat faces, and is fitted to no case, but wasn't built blind to any. Growth counted, self-limited or not, at any temperature that the paper tried, unless one foreign solid stayed favoured. The figures are rev-vdW-DF2's. Its new cases are too few for a pass. Of 6 processes that grew the metal, it grew it in 3, but all of those are just old cases with one more dose. In 6 that grew an oxide or a nitride, it grew no metal, but nothing else either. For 7 precursors, its temperatures of decomposition were a mean 219 K from the published ones (42% of the absolute temperature; +162 K with its sign), or 120 K (23%; +40 K) if their carbon can become graphite, against 85 K for guessing their median. Many of the published ones are only upper bounds, and one is disputed. On the old cases, which are no test of the changes, it grew the metal in 19 of the 24 that did (RPBE in 4, and rev-vdW-DF2 in 2 if every adsorbate crowds every other), and wrongly in 3 of the 11 that didn't. It was off by 78 K (16%; +58 K) in 18 lowest reported temperatures of growth, against 47 K for guessing, and by 267 K (50%; +255 K) in 8 of decomposition, or 126 K (24%; +37 K) with graphite, against 86 K. Temperatures outside 50 to 650 °C count as those ends, and without graphite 9 of the 15 precursors didn't decompose below 650 °C. Most of the processes that grew the metal burn the ligands of Ru, Rh or Ir, and none confirms the model's growth from a chloride, or of a silicide or an aluminide.", "Against the tabulated enthalpies of 26 whole reactions of 12 precursors (halides, carbonyls and RuO₄), for each molecule of precursor, the mean absolute error was 1.57 eV (47% of the mean size) in rev-vdW-DF2, 1.59 (47%) in r²SCAN+rVV10, 1.94 (57%) in optB88-vdW and 1.76 (52%) in RPBE. Every one was too far uphill in every method, so the methods' spread doesn't show this error. VASP repeated three of them in all but RPBE, and was a further 0.05 to 0.36 eV uphill (2% to 13% of the error). In rev-vdW-DF2, 93 differences between them of over 0.3 eV (5.1 on average) were 15% off, and 95% had the right sign. So rev-vdW-DF2 missed our pass mark (0.5 eV and 15%). For 3 that burn two precursors' ligands, the mean absolute error was 5.53 eV (8.9% of the mean size) in rev-vdW-DF2, 4.46 (7.1%) in r²SCAN+rVV10, 5.67 (9.1%) in optB88-vdW and 4.88 (7.8%) in RPBE. So rev-vdW-DF2 missed our pass mark (the same).", "Against 15 barriers of small molecules on Ru, Rh, Ir and NiAl, derived from measurements (three are those of functionals that match molecular beams, one of them RPBE), the mean absolute error was 0.41 eV (46% of the mean size) in rev-vdW-DF2, 0.50 (55%) in r²SCAN+rVV10, 0.35 (39%) in optB88-vdW and 0.16 (18%) in RPBE. On average rev-vdW-DF2 put the 7 from the gas 0.56 eV (77%) too low, the 5 splittings on the surface 0.29 eV (31%) too low and the 3 recombinations 0.28 eV (22%) too high. In rev-vdW-DF2, 29 differences between them of over 0.2 eV (0.87 on average) were 58% off, and 86% had the right sign. So rev-vdW-DF2 missed our pass mark (0.2 eV and 25%, with differences under 50% off and 85% right in sign). RPBE met it. Trends between faces are barely tested. No measured case had a halogen, a precursor or a large ligand, or was on Mo or a silicide.", "Against 9 binding energies of H, O and small molecules on Ru, Rh and Ir, derived from measurements, the mean absolute error was 0.33 eV (29% of the mean size) in rev-vdW-DF2, 0.49 (43%) in r²SCAN+rVV10, 0.33 (29%) in optB88-vdW and 0.29 (25%) in RPBE. In rev-vdW-DF2, all of them were too strong. RPBE's error is mostly that of NH₃ and two alkanes, which it binds too weakly or not at all. In rev-vdW-DF2, 7 differences between them of over 0.2 eV (0.61 on average) were 25% off, and 100% had the right sign. So rev-vdW-DF2 missed our pass mark (0.2 eV and 25%, with differences under 50% off and 85% right in sign). Trends between faces are barely tested. No measured case had a halogen, a precursor or a large ligand, or was on Mo or a compound."], "this_network": {"fragments": 52, "steps": {"with a saddle": 75, "with an estimated top": 3}, "layers": 11}, "how_steps_are_given": "Each functional's list is the reaction energy and the barrier (electronic, in eV), and log10 of the rate constant per second at 200, 300 and 400 °C. All are for the bare face, and count from reactants that lie apart, so crowding changes them. A rate is the constant times each reactant's coverage, and a landing's is for one site at its dose's pressure. The bonds and the prefactor are rev-vdW-DF2's, and the prefactor goes with the electronic barrier at 300 °C. The lists of fastest steps rank only scissions, chosen transfers and desorption, and not additions or most other reverse steps, which may be faster.", "cycle": {"simulation": "rev-vdW-DF2's at 300 °C", "outcome": "self-limited growth", "its last cycle's balance for each Rh atom, to two figures, without traces but with side reactions, which an endless supply of gas can make huge": "Rh(acac)3(g) + 7.4 H2(g) → Rh(s) + 6 CO(g) + 8.9 CH4(g)", "route": "One closed route along that cycle's net flows, for one unit of Rh. Others run beside it, so its net reaction needn't be the balance.", "net": {"reaction": "Rh(acac)3(g) + 15/2 H2(g) → Rh(s) + 6 CO(g) + 9 CH4(g)", "electronic energy, and free energy at 200, 300 and 400 °C with each gas at 1 bar, in eV": {"rev-vdW-DF2": [-0.21, -5.34, -6.47, -7.57], "r²SCAN+rVV10": [-0.22, -5.35, -6.48, -7.57], "optB88-vdW": [-0.34, -5.47, -6.61, -7.7], "RPBE": [-3.34, -8.47, -9.61, -10.7]}, "agreement": "The functionals agree on the sign at 300 °C, where they differ by up to 3.14 eV, or 43% of its mean size.", "by_other_methods": {"about": "Enthalpy at 298 K, partly from measurement. The gases and the solid's free atoms are in each method, in Gaussians, with rev-vdW-DF2's vibrations. The atoms condense by their elements' measured enthalpies of sublimation (CRC Handbook, 2000), and a compound forms from its elements in rev-vdW-DF2. It has no spin–orbit coupling, whose lowering of a heavy atom would put deposition further downhill. No rate or simulation uses it. Against the tabulated enthalpies of 12 reductions of gaseous halides and oxides by H₂, the mean absolute error was 0.46 eV (20% of the mean size) in ωB97M-V, 0.55 (23%) in ωB97M(2) and 0.35 (15%) in CCSD(T). So ωB97M-V missed our pass mark (0.5 eV and 15%). On the 26 reactions by which the slabs' methods were checked, the mean absolute error was 0.72 eV (21% of the mean size) in ωB97M-V, 0.85 (25%) in ωB97M(2) and 0.32 (9.4%) in CCSD(T). On the 3 that burn ligands, the mean absolute error was 1.68 eV (2.7% of the mean size) in ωB97M-V, 1.68 (2.7%) in ωB97M(2) and 0.32 (2.1%) in CCSD(T) (on the 1 that gave a value). No scored case had Rh or Ir.", "enthalpy_at_25_°C_eV": {"ωB97M-V": -2.96, "ωB97M(2)": -2.73}}}, "doses": [{"dose": "Rh(acac)3", "sum": "Rh(acac)3(g) → Rh(s) + 6 CO(g) + 15/2 H2(g) + 6 CH* + 3 C*", "steps": [{"step": "Rh(acac)3(g) → Rh(acac)3*", "rev-vdW-DF2": [-2.44, 0.0, 3.6, 3.6, 3.5], "r²SCAN+rVV10": [-3.27, 0.0, 3.6, 3.6, 3.5], "optB88-vdW": [-2.52, 0.0, 3.6, 3.6, 3.5], "RPBE": [1.55, 1.55, -21.9, -19.1, -17.1]}, {"step": "Rh(acac)3* → Rh(CH3C(O)CHC(CH2)O)(acac)2* + H*", "rev-vdW-DF2": [-1.2, 0.39, 10.1, 10.6, 10.9], "r²SCAN+rVV10": [-1.55, 0.33, 10.7, 11.1, 11.4], "optB88-vdW": [-1.04, 0.5, 8.9, 9.6, 10.1], "RPBE": [0.23, 0.5, 8.9, 9.6, 10.1], "bonds_at_the_saddle": "C–H 1.39 Å", "log10_prefactor": 14.0}, {"step": "Rh(CH3C(O)CHC(CH2)O)(acac)2* → Rh(acac)2* + CH3C(O)CHC(CH2)O*", "rev-vdW-DF2": [-0.39, 0.96, 4.5, 6.2, 7.5], "r²SCAN+rVV10": [-0.4, 1.09, 3.1, 5.1, 6.5], "optB88-vdW": [-0.33, 0.92, 5.0, 6.6, 7.8], "RPBE": [-0.82, 0.56, 8.7, 9.8, 10.5], "bonds_at_the_saddle": "Rh–O 2.72 Å", "log10_prefactor": 14.7}, {"step": "Rh(acac)2* → Rh(CH3C(O)CHC(CH2)O)(acac)* + H*", "rev-vdW-DF2": [-0.42, 0.42, 10.5, 11.1, 11.5], "r²SCAN+rVV10": [-0.53, 0.39, 10.7, 11.3, 11.7], "optB88-vdW": [-0.36, 0.47, 9.9, 10.6, 11.1], "RPBE": [-0.28, 0.41, 10.6, 11.2, 11.6], "bonds_at_the_saddle": "C–H 1.41 Å", "log10_prefactor": 14.8}, {"step": "Rh(CH3C(O)CHC(CH2)O)(acac)* → Rh(acac)* + CH3C(O)CHC(CH2)O*", "note": "Its top is the highest of several saddles.", "rev-vdW-DF2": [0.93, 1.29, 0.2, 2.7, 4.3], "r²SCAN+rVV10": [1.1, 1.36, -0.5, 2.1, 3.8], "optB88-vdW": [0.89, 1.26, 0.6, 2.9, 4.6], "RPBE": [0.27, 1.07, 2.7, 4.7, 6.0], "bonds_at_the_saddle": "Rh–O 2.47 Å", "log10_prefactor": 14.0}, {"step": "Rh(acac)* → Rh(CH3C(O)CHC(CH2)O)* + H*", "rev-vdW-DF2": [-0.53, 0.35, 9.9, 10.3, 10.6], "r²SCAN+rVV10": [-0.7, 0.29, 10.5, 10.8, 11.0], "optB88-vdW": [-0.42, 0.46, 8.8, 9.4, 9.8], "RPBE": [-0.15, 0.61, 7.1, 8.0, 8.7], "bonds_at_the_saddle": "C–H 1.40 Å", "log10_prefactor": 13.4}, {"step": "Rh(CH3C(O)CHC(CH2)O)* → Rh* + CH3C(O)CHC(CH2)O*", "rev-vdW-DF2": [0.39, 0.71, 5.3, 6.6, 7.6], "r²SCAN+rVV10": [0.37, 0.68, 5.6, 6.9, 7.8], "optB88-vdW": [0.41, 0.71, 5.3, 6.6, 7.6], "RPBE": [0.4, 0.77, 4.7, 6.2, 7.2], "bonds_at_the_saddle": "Rh–O 2.38 Å", "log10_prefactor": 12.9}, {"step": "CH3C(O)CHC(CH2)O* → CH2C(O)CHC(CH2)O* + H*", "times": "3", "rev-vdW-DF2": [-0.4, 0.26, 10.7, 10.9, 11.1], "r²SCAN+rVV10": [-0.52, 0.2, 11.3, 11.4, 11.6], "optB88-vdW": [-0.29, 0.39, 9.3, 9.8, 10.2], "RPBE": [-0.12, 0.52, 7.9, 8.7, 9.2], "bonds_at_the_saddle": "C–H 1.44 Å", "log10_prefactor": 13.2}, {"step": "CH2C(O)CHC(CH2)O* → CH2C(O)CHC(CH)O* + H*", "times": "3", "rev-vdW-DF2": [0.54, 1.13, 3.2, 5.1, 6.4], "r²SCAN+rVV10": [0.63, 1.24, 2.0, 4.1, 5.5], "optB88-vdW": [0.62, 1.2, 2.4, 4.4, 5.8], "RPBE": [0.38, 0.99, 4.7, 6.3, 7.4], "bonds_at_the_saddle": "C–H 1.58 Å", "log10_prefactor": 15.0}, {"step": "CH2C(O)CHC(CH)O* → CH2C(O)CHCO* + CH*", "times": "3", "rev-vdW-DF2": [-0.68, 0.52, 7.8, 8.7, 9.4], "r²SCAN+rVV10": [-0.86, 0.52, 7.8, 8.7, 9.4], "optB88-vdW": [-0.59, 0.6, 7.0, 8.1, 8.8], "RPBE": [-0.45, 0.65, 6.4, 7.6, 8.4], "bonds_at_the_saddle": "C–C 1.82 Å", "log10_prefactor": 13.3}, {"step": "CH2C(O)CHCO* → CH2C(CH)O* + CO*", "times": "3", "rev-vdW-DF2": [-0.26, 0.82, 5.4, 6.9, 7.9], "r²SCAN+rVV10": [-0.28, 0.91, 4.4, 6.1, 7.3], "optB88-vdW": [-0.23, 0.81, 5.5, 7.0, 8.0], "RPBE": [-0.44, 0.6, 7.7, 8.8, 9.6], "bonds_at_the_saddle": "C–C 1.83 Å", "log10_prefactor": 14.1}, {"step": "CH2C(CH)O* → CH2C(C)O* + H*", "times": "3", "rev-vdW-DF2": [-0.1, 0.45, 10.3, 10.9, 11.4], "r²SCAN+rVV10": [-0.17, 0.56, 9.1, 10.0, 10.6], "optB88-vdW": [-0.02, 0.47, 10.1, 10.8, 11.3], "RPBE": [-0.04, 0.23, 12.6, 12.9, 13.1], "bonds_at_the_saddle": "C–H 1.55 Å", "log10_prefactor": 14.9}, {"step": "CH2C(C)O* → CH2CO* + C*", "times": "3", "rev-vdW-DF2": [-0.29, 0.55, 8.4, 9.3, 10.0], "r²SCAN+rVV10": [-0.39, 0.65, 7.3, 8.5, 9.3], "optB88-vdW": [-0.27, 0.54, 8.5, 9.4, 10.1], "RPBE": [-0.27, 0.39, 10.1, 10.8, 11.2], "bonds_at_the_saddle": "C–C 1.99 Å", "log10_prefactor": 14.2}, {"step": "CH2CO* → CHCO* + H*", "times": "3", "rev-vdW-DF2": [-0.17, 0.5, 9.6, 10.3, 10.8], "r²SCAN+rVV10": [-0.14, 0.56, 8.9, 9.7, 10.3], "optB88-vdW": [-0.12, 0.55, 9.0, 9.8, 10.4], "RPBE": [-0.26, 0.4, 10.6, 11.2, 11.6], "bonds_at_the_saddle": "C–H 1.54 Å", "log10_prefactor": 14.7}, {"step": "CHCO* → CO* + CH*", "times": "3", "rev-vdW-DF2": [-1.19, 0.24, 11.0, 11.4, 11.7], "r²SCAN+rVV10": [-1.33, 0.2, 11.4, 11.8, 12.0], "optB88-vdW": [-1.13, 0.32, 10.1, 10.7, 11.0], "RPBE": [-1.11, 0.31, 10.2, 10.8, 11.1], "bonds_at_the_saddle": "C–C 1.59 Å", "log10_prefactor": 13.5}, {"step": "CO* → CO(g)", "times": "6", "rev-vdW-DF2": [2.1, 2.1, -5.7, -1.9, 0.7], "r²SCAN+rVV10": [2.3, 2.3, -7.8, -3.7, -0.8], "optB88-vdW": [2.0, 2.0, -4.6, -1.0, 1.5], "RPBE": [1.58, 1.58, -0.2, 2.7, 4.6], "log10_prefactor": 16.6}, {"step": "2 H* → H2*, with no saddle by assumption", "times": "15/2", "note": "Many starts of H2* fell apart as they relaxed on the learned potential PET-MAD, so the simulation lets it split and rejoin with no saddle, beside any path that has one. DFT didn't test that.", "reaction_energy_eV": {"rev-vdW-DF2": 0.57, "r²SCAN+rVV10": 0.62, "optB88-vdW": 0.53, "RPBE": 0.53}}, {"step": "H2* → H2(g)", "times": "15/2", "rev-vdW-DF2": [0.47, 0.47, 9.4, 10.2, 10.7], "r²SCAN+rVV10": [0.65, 0.65, 7.4, 8.6, 9.3], "optB88-vdW": [0.39, 0.39, 10.3, 10.9, 11.3], "RPBE": [0.22, 0.22, 12.0, 12.3, 12.6], "log10_prefactor": 14.3}, {"step": "Rh* → Rh(s)", "reaction_energy_eV": {"rev-vdW-DF2": -1.55, "r²SCAN+rVV10": -1.62, "optB88-vdW": -1.47, "RPBE": -1.36}}]}, {"dose": "H2", "sum": "15 H2(g) + 6 CH* + 3 C* → 9 CH4(g)", "steps": [{"step": "H2(g) → H2*", "times": "15", "rev-vdW-DF2": [-0.47, 0.0, 5.8, 5.7, 5.7], "r²SCAN+rVV10": [-0.65, 0.0, 5.8, 5.7, 5.7], "optB88-vdW": [-0.39, 0.0, 5.8, 5.7, 5.7], "RPBE": [-0.22, 0.0, 5.8, 5.7, 5.7]}, {"step": "H2* → 2 H*", "times": "15", "rev-vdW-DF2": [-0.57, 0.02, 13.0, 13.1, 13.1], "r²SCAN+rVV10": [-0.62, 0.01, 13.0, 13.1, 13.1], "optB88-vdW": [-0.53, 0.04, 13.0, 13.1, 13.1], "RPBE": [-0.53, 0.03, 13.0, 13.1, 13.1], "bonds_at_the_saddle": "H–H 1.17 Å", "log10_prefactor": 13.3}, {"step": "C* + H* → CH*", "times": "3", "rev-vdW-DF2": [-0.28, 0.74, 5.5, 6.9, 7.8], "r²SCAN+rVV10": [-0.17, 0.82, 4.7, 6.2, 7.3], "optB88-vdW": [-0.35, 0.74, 5.5, 6.9, 7.9], "RPBE": [-0.37, 0.73, 5.6, 7.0, 8.0], "bonds_at_the_saddle": "C–H 1.61 Å", "log10_prefactor": 13.4}, {"step": "CH* + H* → CH2*", "times": "9", "rev-vdW-DF2": [0.59, 0.64, 6.3, 7.5, 8.4], "r²SCAN+rVV10": [0.65, 0.69, 5.7, 7.1, 8.0], "optB88-vdW": [0.56, 0.64, 6.3, 7.6, 8.4], "RPBE": [0.55, 0.62, 6.6, 7.8, 8.6], "bonds_at_the_saddle": "C–H 1.44 Å", "log10_prefactor": 13.2}, {"step": "CH2* + H* → CH3*", "times": "9", "rev-vdW-DF2": [0.18, 0.59, 6.7, 7.9, 8.7], "r²SCAN+rVV10": [0.23, 0.64, 6.1, 7.4, 8.3], "optB88-vdW": [0.12, 0.58, 6.8, 7.9, 8.8], "RPBE": [0.14, 0.58, 6.8, 7.9, 8.8], "bonds_at_the_saddle": "C–H 1.58 Å", "log10_prefactor": 13.1}, {"step": "CH3* + H* → CH4*", "times": "9", "rev-vdW-DF2": [0.05, 0.67, 6.7, 8.0, 9.0], "r²SCAN+rVV10": [0.22, 0.79, 5.3, 6.9, 8.1], "optB88-vdW": [-0.15, 0.57, 7.7, 8.9, 9.8], "RPBE": [-0.47, 0.44, 9.0, 10.0, 10.7], "bonds_at_the_saddle": "C–H 1.55 Å", "log10_prefactor": 13.9}, {"step": "CH4* → CH4(g)", "times": "9", "rev-vdW-DF2": [0.14, 0.14, 11.2, 11.3, 11.3], "r²SCAN+rVV10": [0.21, 0.21, 10.6, 10.8, 10.9], "optB88-vdW": [0.19, 0.19, 10.8, 10.9, 11.0], "RPBE": [-0.11, 0.0, 13.0, 13.1, 13.1], "log10_prefactor": 12.6}]}]}, "competing_reactions": {"fastest_steps_of_each_reactant_and_ligand": {"Rh(acac)3*": [{"step": "Rh(acac)3* → Rh(CH3C(O)CHC(CH2)O)(acac)2* + H*", "values": "as above"}, {"step": "Rh(acac)3* → Rh(acac)2* + acac*", "note": "Its top isn't a converged saddle, but is held where a learned potential's was.", "rev-vdW-DF2": [-1.3, 0.82, 5.0, 6.5, 7.5], "r²SCAN+rVV10": [-1.54, 0.94, 3.7, 5.4, 6.6], "optB88-vdW": [-1.12, 0.77, 5.5, 6.9, 7.9], "RPBE": [-0.33, 0.83, 4.8, 6.4, 7.4], "log10_prefactor": 13.7}, {"step": "Rh(acac)3* → Rh(acac)3(g)", "rev-vdW-DF2": [2.44, 2.44, -4.0, 0.6, 3.9], "r²SCAN+rVV10": [3.27, 3.27, -12.9, -6.7, -2.4], "optB88-vdW": [2.52, 2.52, -4.8, 0.0, 3.3], "RPBE": [-1.55, 0.0, 13.0, 13.1, 13.1], "log10_prefactor": 22.1}], "H2*": [{"step": "H2* → 2 H*", "values": "as above"}, {"step": "H2* → H2(g)", "values": "as above"}], "acac*": [{"step": "acac* → CH3C(O)CHC(CH2)O* + H*", "rev-vdW-DF2": [-0.29, 0.39, 10.5, 11.1, 11.4], "r²SCAN+rVV10": [-0.41, 0.32, 11.2, 11.6, 11.9], "optB88-vdW": [-0.25, 0.46, 9.8, 10.4, 10.9], "RPBE": [-0.26, 0.43, 10.1, 10.7, 11.2], "bonds_at_the_saddle": "C–H 1.42 Å", "log10_prefactor": 14.5}]}, "the_precursor_alone": {"about": "One dose and purge of the precursor on the clean face at 400 °C, in rev-vdW-DF2's simulation.", "gases_given_off_less_taken_up_per_nm2": {"H2(g)": 6.1, "CO(g)": 3.5, "Rh(acac)3(g)": -0.58}, "left_on_each_nm2": {"C*": 4.0, "C2*": 0.59}, "one_of_its_routes": "Rh(acac)3(g) → Rh(s) + 6 CO(g) + 21/2 H2(g) + 9 C*", "steps": [{"step": "Rh(acac)3(g) → Rh(acac)3*", "values": "as above"}, {"step": "Rh(acac)3* → Rh(CH3C(O)CHC(CH2)O)(acac)2* + H*", "values": "as above"}, {"step": "Rh(CH3C(O)CHC(CH2)O)(acac)2* → Rh(acac)2* + CH3C(O)CHC(CH2)O*", "values": "as above"}, {"step": "Rh(acac)2* → Rh(CH3C(O)CHC(CH2)O)(acac)* + H*", "values": "as above"}, {"step": "Rh(CH3C(O)CHC(CH2)O)(acac)* → Rh(acac)* + CH3C(O)CHC(CH2)O*", "values": "as above"}, {"step": "Rh(acac)* → Rh(CH3C(O)CHC(CH2)O)* + H*", "values": "as above"}, {"step": "Rh(CH3C(O)CHC(CH2)O)* → Rh* + CH3C(O)CHC(CH2)O*", "values": "as above"}, {"step": "CH3C(O)CHC(CH2)O* → CH2C(O)CHC(CH2)O* + H*", "times": "3", "values": "as above"}, {"step": "CH2C(O)CHC(CH2)O* → CH2C(O)CHC(CH)O* + H*", "times": "3", "values": "as above"}, {"step": "CH2C(O)CHC(CH)O* → CH2C(O)CHCO* + CH*", "times": "3", "values": "as above"}, {"step": "CH2C(O)CHCO* → CH2C(CH)O* + CO*", "times": "3", "values": "as above"}, {"step": "CH2C(CH)O* → CH2C(C)O* + H*", "times": "3", "values": "as above"}, {"step": "CH2C(C)O* → CH2CO* + C*", "times": "3", "values": "as above"}, {"step": "CH2CO* → CHCO* + H*", "times": "3", "values": "as above"}, {"step": "CHCO* → CO* + CH*", "times": "3", "values": "as above"}, {"step": "CO* → CO(g)", "times": "6", "values": "as above"}, {"step": "CH* → C* + H*", "times": "6", "rev-vdW-DF2": [0.28, 1.03, 3.5, 5.2, 6.4], "r²SCAN+rVV10": [0.17, 0.98, 3.9, 5.6, 6.8], "optB88-vdW": [0.35, 1.09, 2.8, 4.6, 5.9], "RPBE": [0.37, 1.1, 2.7, 4.5, 5.9], "bonds_at_the_saddle": "C–H 1.61 Å", "log10_prefactor": 14.2}, {"step": "2 H* → H2*, with no saddle by assumption", "times": "21/2", "values": "as above"}, {"step": "H2* → H2(g)", "times": "21/2", "values": "as above"}, {"step": "Rh* → Rh(s)", "values": "as above"}]}, "by_thermodynamics": {"about": "Each reactant's most favourable overall reaction by itself or with the film, whatever its rate, among the calculated solids and this network's gases, by rev-vdW-DF2's free energy at 300 °C.", "Rh(acac)3": {"reaction": "Rh(acac)3(g) → Rh(s) + 27/4 C(s) + 3 CO2(g) + 21/4 CH4(g)", "electronic energy, and free energy at 200, 300 and 400 °C with each gas at 1 bar, in eV": {"rev-vdW-DF2": [-4.12, -9.22, -10.18, -11.11], "r²SCAN+rVV10": [-3.84, -8.94, -9.89, -10.83], "optB88-vdW": [-4.01, -9.11, -10.07, -11.0], "RPBE": [-4.95, -10.05, -11.01, -11.94]}, "agreement": "The functionals agree on the sign at 300 °C, where they differ by up to 1.12 eV, or 11% of its mean size."}, "H2": "none"}, "decomposition_in_the_gas": {"method": "Single points in Gaussian bases in our DFT code, on PBE0-D3(BJ) structures, for the single steps that a search with the learned potential OrbMol-v2 found likeliest. Saddles have transition-state theory's rates, and bonds that break without one a ceiling, from rejoining at every collision. The rates are for 10 Pa of the vapour in 100 Pa of N2, and are forward ones alone, so less is lost where the products rejoin. Surfaces, chains and routes of several steps aren't counted, and can be far faster. Against 5 measured rates of silanes' and aluminium alkyls' eliminations at high pressure, the rates were off by a mean factor of 18.1 in ωB97M-V, 19.8 in PBE0-D3(BJ) and 86.0 in r²SCAN-D4. As free-energy barriers, in ωB97M-V, 8 differences between them of over 0.2 eV (0.68 on average) were 29% off, and 100% had the right sign. So ωB97M-V missed our pass mark (tenfold, with differences under 50% off and 85% right in sign). No transition metal's rate was checked, nor the slowing at low pressure. These rates aren't in the simulation.", "Rh(acac)3": {"fastest_at_400_°C": "Rh(acac)3 → Rh(acac)2 + acac", "log10 of a ceiling on the calculated channels' forward rate per second at 200, 300 and 400 °C": {"ωB97M-V": [-8.3, -3.0, 0.8], "PBE0-D3(BJ)": [-8.3, -2.9, 0.8], "r²SCAN-D4": [-11.1, -5.8, -1.7], "ωB97M(2)": [-11.8, -5.9, -1.7]}}, "H2": {"fastest_at_400_°C": "H2 → 2 H", "log10 of a ceiling on the calculated channels' forward rate per second at 200, 300 and 400 °C": {"ωB97M-V": [-39.8, -31.6, -25.8], "PBE0-D3(BJ)": [-38.0, -30.1, -24.5], "r²SCAN-D4": [-39.4, -31.3, -25.6], "ωB97M(2)": [-39.8, -31.6, -25.8], "CCSD(T)": [-40.2, -31.9, -26.1]}}}}, "simulated_growth": {"about": "Simulated every 25 °C. Growth is the metal's atoms a nm² in the last cycle, and counts from 0.15. It's unlimited, as in chemical vapour deposition, if it's over 30 or if a dose of the precursor by itself still deposits over a quarter as much after 200 to 1,900 s of it, on the shared steps, which lack any traps or routes that this cycle's add. That deposit may then still be changing, by tenfold or more. What one reactant deposits otherwise is named at about that share, and etching is a net loss of the metal. Such rates assume an endless supply of gas. Self-limited growth needn't be saturated, since the cycle may clear the residues that stop a reactant by itself. A window is where growth is self-limited, the metal's share of the deposit is within 9 at.% of the film's, the precursor doesn't go on depositing with its residues, and no foreign solid is named. One is named only if it's favoured at the end of every dose (in unlimited growth, of the precursor's), among the elements and the incomplete set of compounds, nearly all binary, that were calculated. The face also has to hold over one atom a nm² of each of its foreign elements, even if only in whole ligands, so a solid may be favoured within a window too. Of several, the one that gains most for each of its atoms is named, though another may be more stable. All four functionals put every checked deposition from a halide, a carbonyl or RuO4 too far uphill, by about half of its enthalpy's mean size, so a lack of growth, or etching, may be false even where they agree.", "doubt": "The precursor's carbon has no sink in the model's main runs, so any that stays shuts the face, and limits the growth by assumption. A lack of deposition by the precursor alone, or a window's upper end, is therefore no sign that it's stable. In the other limit, if its carbon can also become graphite with no barrier, which may be too easy, the precursor alone first goes on depositing at 225 °C in rev-vdW-DF2. Only bare C atoms and chains become graphite, so any other fragments can jam the face, and delay that by over 100 K.", "rev-vdW-DF2": {"outcomes": {"50 to 175 °C": "no growth of Rh", "200 to 650 °C": "self-limited growth"}, "°C": [100, 150, 200, 250, 300, 350, 400], "Rh in a cycle": [0, 0, 0.39, 0.77, 0.73, 0.65, 0.58], "Rh from the precursor alone, with no sink for its carbon": [0, 0, 0, 0, 0, 0, 0], "Rh from the precursor alone, if its residues can form solids, and its carbon graphite, with no barrier": [0, 0, 0.063, 1.3, 15, 120, 770], "C left in broken ligands by its first dose": [8.2, 8.8, 8.0, 7.2, 6.6, 5.9, 5.2], "at_175_°C_where_the_cycles_give_no_growth": {"left_on_each_nm2": {"CO*": 7.8}, "most_limiting_step": "CO* → CO(g), in the dose and purge of Rh(acac)3. Its barrier on the bare face is 2.10 eV. Made ten times faster both ways, it raises the growth a few cycles later from 0.025 to 0.14, the most of 18 tried that pile up no residue. Over the last 20 of 200 more cycles the mean growth is 0.15 with that haste, and 0.025 without."}}, "r²SCAN+rVV10": {"outcomes": {"50 to 200 °C": "no growth of Rh", "225 to 650 °C": "self-limited growth"}, "°C": [100, 150, 200, 250, 300, 350, 400], "Rh in a cycle": [0, 0, 0.082, 0.7, 0.88, 0.85, 0.81], "Rh from the precursor alone, with no sink for its carbon": [0, 0.0091, 0, 0, 0, 0, 0], "Rh from the precursor alone, if its residues can form solids, and its carbon graphite, with no barrier": [0, 0.02, 0.038, 0.66, 7.9, 73, 460], "C left in broken ligands by its first dose": [8.3, 8.5, 11, 7.8, 7.9, 7.7, 7.3], "at_200_°C_where_the_cycles_give_no_growth": {"left_on_each_nm2": {"CO*": 9.0}, "most_limiting_step": "CO* → CO(g), in the dose and purge of Rh(acac)3. Its barrier on the bare face is 2.30 eV. Made ten times faster both ways, it raises the growth a few cycles later from 0.082 to 0.24, the most of 20 tried that pile up no residue. Over the last 20 of 200 more cycles the mean growth is 0.24 with that haste, and 0.082 without."}}, "optB88-vdW": {"outcomes": {"50 to 125 °C": "no growth of Rh, with solid C favoured", "150 °C": "no growth of Rh", "175 to 650 °C": "self-limited growth"}, "°C": [100, 150, 200, 250, 300, 350, 400], "Rh in a cycle": [0, 0.021, 0.73, 0.84, 0.79, 0.69, 0.58], "Rh from the precursor alone, with no sink for its carbon": [0.005, 0, 0, 0, 0, 0, 0], "Rh from the precursor alone, if its residues can form solids, and its carbon graphite, with no barrier": [0.0052, 0.014, 0.28, 5.0, 55, 430, 2500], "C left in broken ligands by its first dose": [8.8, 9.8, 8.0, 7.5, 7.0, 6.2, 5.3], "at_150_°C_where_the_cycles_give_no_growth": {"left_on_each_nm2": {"CO*": 7.8}, "most_limiting_step": "CO* → CO(g), in the dose and purge of Rh(acac)3. Its barrier on the bare face is 2.00 eV. Made ten times faster both ways, it raises the growth a few cycles later from 0.021 to 0.092, the most of 20 tried that pile up no residue. Over the last 20 of 200 more cycles the mean growth is 0.097 with that haste, and 0.021 without."}}, "RPBE": {"outcomes": {"50 to 650 °C": "no growth of Rh"}, "°C": [100, 150, 200, 250, 300, 350, 400], "Rh in a cycle": [0, 0, 0, 0, 0, 0, 0], "Rh from the precursor alone, with no sink for its carbon": [0, 0, 0, 0, 0, 0, 0], "Rh from the precursor alone, if its residues can form solids, and its carbon graphite, with no barrier": [0, 0, 0, 0, 0, 0, 0], "C left in broken ligands by its first dose": [0, 0, 0, 0, 0, 0, 0], "at_400_°C_where_the_cycles_give_no_growth": {"left_on_each_nm2": {}}}, "rev-vdW-DF2, if every adsorbate crowds every other": {"50 °C": "no growth of Rh, with solid C favoured", "75 °C": "no growth of Rh", "100 to 175 °C": "no growth of Rh, with solid C favoured", "200 °C": "self-limited growth, with solid C favoured", "225 to 650 °C": "self-limited growth"}}, "one_simulated_cycle": {"about": "Cycle 3 of rev-vdW-DF2's simulation at 300 °C, on each nm². Only the largest amounts are given.", "doses": [{"dose": "Rh(acac)3", "gases_given_off_less_taken_up": {"H2(g)": 6.8, "CO(g)": 4.4, "Rh(acac)3(g)": -0.73, "CH2CO(g)": 0.0082}, "left_after_its_purge": {"C*": 3.1, "CH*": 1.2, "C2*": 0.69, "CHC*": 0.43}}, {"dose": "H2", "gases_given_off_less_taken_up": {"H2(g)": -12, "CH4(g)": 6.5, "C2H4(g)": 0.026}, "left_after_its_purge": {}}]}, "simulated_window_up_to_400_°C": {"rev-vdW-DF2": "200 to 400 °C", "r²SCAN+rVV10": "225 to 400 °C", "optB88-vdW": "175 to 400 °C", "RPBE": "none", "agreement": "The functionals disagree on whether there is one.", "rev-vdW-DF2, if every adsorbate crowds every other": "225 to 400 °C", "what the precursor's own deposition leaves of each window if its carbon can also become graphite with no barrier": {"rev-vdW-DF2": "200 °C", "r²SCAN+rVV10": "none", "optB88-vdW": "175 °C"}, "caveat": "Within rev-vdW-DF2's window, a long dose of the precursor by itself favours solid C. It might go on decomposing on that solid, which the model can't show, so a real window may end far lower.", "solids_within_a_cycle": "At 300 °C rev-vdW-DF2 favours solid C after Rh(acac)3, by 0.94 eV an atom. The model keeps such atoms on top, for another dose to remove, so a real film may be less pure, or that solid."}}